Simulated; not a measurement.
{"material": "amorphous In₈₃Zn₁₇ oxide", "family": "amorphous oxide semiconductors", "design": {"base": "In", "second": "Zn", "second_percent": 17, "third": null, "third_percent": 0, "fourth": null, "fourth_percent": 0}, "nominal_atomic_percent": {"In": 34.37, "O": 58.59, "Zn": 7.04}, "method": "One cell of this glass, which learned potentials quenched from the melt and DFT then relaxed. One cell's values scatter about the glass's. Springs kept the hot anions from pairing. So fast a quench leaves more disorder than a real glass has, and the composition may really crystallise or unmix. VASP then calculated the cells in r²SCAN+rVV10 at one k-point, without spin. A cell counts as relaxed if no force is over 0.15 eV/Å. A learned potential proposes how the ions follow a strain or a field, and directions in which it slides are pinned. That can leave one cell's modulus a fifth too high. The moduli are Voigt's averages, an upper bound. Neighbours are counted within 1.32 times the cation's usual distance to its three nearest anions, and their means are over the cations. The mean bond length averages each kind of bond's median. The formation energy is from the elements' crystals and molecules, whose runs had their own cutoff and k-meshes, with no correction. The electrons' responses are plain r²SCAN's. ε∞ is from our DFT code, by perturbation theory on a 3×3×3 mesh, with the cells as VASP had relaxed them. The ions' part of κ is VASP's, with Born charges from a finite field at one k-point. The spectrum is VASP's, of independent electrons on a 3×3×3 mesh, with the empty bands raised by HSE06's shift. Tauc's line is fitted where α is 30,000 to 200,000 per cm, and no gap is given where it ends well below the cells' lowest transitions. The index is at 633 nm, from our DFT code's ε∞, with that spectrum's dispersion.", "check_against_measurements": {"summary": "Against measurements on dense films and bulk glasses of oxides and oxynitrides, this method's mean error, and its root-mean-square error in a change, were: density 1% low and 5% (45 cases); Young's modulus 18% low and 21% (29 cases); index 1% high and 3% (34 cases); dielectric constant κ 3% low and 37% (76 cases); Tauc gap 13% low and 23% (31 cases, and 1 with no value). Over amorphous materials of all sorts, they were 1% high and 2% for 50 bond lengths, and 1% high and 13% for 53 coordination numbers. No formation energy or thermal conductivity was compared. Those cases had ε∞ from VASP's finite field at one k-point, so the index and κ with our DFT code's ε∞ haven't been compared with measurements.", "properties": {"density": {"bar": "met", "least_change_taken_as_resolved": "12%"}, "Young's modulus": {"bar": "missed, with an error in a change of 21% (23% among films), against a bar of 11% and 64% for predicting no change", "least_change_taken_as_resolved": "26%"}, "refractive index": {"bar": "missed, with an error in a change of 4.1% among films, against a bar of 3.5% and 19% for predicting no change", "least_change_taken_as_resolved": "7%"}, "dielectric constant κ": {"bar": "missed, with an error in a change of 37% (45% among films), against a bar of 15% and 90% for predicting no change", "least_change_taken_as_resolved": "57%"}, "mean bond length": {"bar": "missed, with an error in a change of 2.7% among films, against a bar of 2% and 22% for predicting no change", "least_change_taken_as_resolved": "4%"}, "mean coordination number": {"bar": "missed, with an error in a change of 13% (15% among films), against a bar of 10% and 69% for predicting no change", "least_change_taken_as_resolved": "17%"}}}, "atoms_in_the_cell": {"In": 34, "O": 58, "Zn": 7}, "density_g_per_cm3": 6.665, "youngs_modulus_gpa": 106.472, "mean_coordination": 5.39, "mean_bond_length_angstrom": 2.133, "formation_energy_ev_per_atom": -1.742, "static_dielectric_constant": 15.604, "refractive_index": 2.208, "bulk_modulus_gpa": 113.828, "shear_modulus_gpa": 39.607, "electronic_dielectric_constant": 4.522, "hse06_gap_between_levels_at_gamma_ev": 1.869, "failures": [], "structure_from_the_learned_potential": {"cubic_cell_side_angstrom": 10.983, "positions_angstrom": {"In": [[4.975, 3.163, 8.696], [10.532, 10.787, 4.212], [0.587, 5.354, 1.711], [2.797, 7.648, 2.134], [2.836, 10.855, 3.444], [3.957, 1.9, 0.948], [7.904, 1.655, 1.911], [6.351, 0.001, 10.07], [3.432, 9.219, 10.398], [6.669, 8.663, 7.708], [4.559, 0.597, 6.458], [7.381, 3.463, 5.691], [4.553, 8.228, 5.213], [10.523, 1.656, 6.979], [9.838, 9.124, 7.138], [0.371, 2.137, 1.474], [1.736, 6.195, 5.061], [8.926, 8.037, 1.511], [9.99, 5.361, 6.955], [3.525, 5.361, 10.696], [8.368, 3.157, 9.898], [7.734, 4.958, 2.237], [2.023, 2.712, 4.282], [7.386, 6.878, 4.796], [1.71, 0.609, 9.226], [5.889, 9.868, 2.195], [6.253, 5.564, 7.773], [1.998, 9.425, 6.822], [9.541, 10.964, 9.814], [0.495, 7.779, 9.996], [0.744, 4.192, 9.238], [6.216, 7.546, 10.726], [7.517, 10.13, 4.87], [4.296, 4.936, 3.283]], "O": [[4.256, 7.316, 0.313], [10.074, 7.447, 8.441], [6.511, 1.491, 5.715], [8.518, 3.474, 0.99], [5.678, 1.19, 8.414], [3.816, 1.456, 4.611], [2.876, 4.468, 4.751], [3.722, 3.264, 10.377], [9.236, 9.253, 3.38], [10.861, 10.723, 8.154], [0.674, 3.792, 0.299], [1.921, 9.033, 8.927], [0.385, 3.709, 3.097], [6.855, 0.409, 3.278], [0.304, 0.677, 10.939], [7.167, 9.136, 0.767], [1.013, 10.126, 2.892], [3.313, 9.856, 5.19], [7.886, 10.194, 8.57], [7.904, 3.214, 3.621], [9.101, 0.135, 5.899], [5.824, 9.936, 6.297], [7.22, 7.045, 8.959], [8.082, 1.072, 10.844], [9.634, 4.679, 9.023], [10.351, 6.606, 0.484], [5.583, 3.839, 6.766], [5.354, 9.192, 9.488], [1.76, 6.026, 9.753], [10.017, 9.242, 0.037], [1.111, 4.993, 7.264], [0.292, 9.257, 5.624], [3.865, 9.559, 2.15], [7.684, 6.364, 0.597], [0.626, 1.447, 5.125], [5.796, 7.133, 6.427], [2.309, 1.701, 2.319], [2.763, 7.434, 6.484], [2.846, 5.403, 1.689], [1.77, 8.553, 0.568], [8.796, 6.577, 3.17], [8.187, 8.436, 6.089], [7.932, 5.44, 6.329], [3.223, 0.315, 10.617], [0.965, 6.94, 3.081], [5.674, 0.7, 0.942], [9.557, 3.308, 5.989], [6.284, 8.611, 3.891], [10.706, 6.482, 5.421], [6.661, 4.153, 9.419], [3.639, 6.925, 3.881], [8.905, 1.785, 8.405], [9.856, 1.323, 2.741], [6.251, 5.497, 3.623], [4.995, 3.094, 2.465], [4.276, 5.413, 8.703], [0.933, 2.336, 8.406], [2.822, 0.269, 7.487]], "Zn": [[8.932, 6.315, 9.893], [2.636, 6.116, 7.884], [9.861, 2.966, 4.075], [0.53, 10.016, 1.079], [5.625, 1.91, 3.883], [10.361, 7.756, 4.058], [7.513, 0.878, 7.366]]}}, "structure_relaxed_by_dft": {"cubic_cell_side_angstrom": 10.963, "positions_angstrom": {"In": [[4.947, 3.145, 8.681], [10.51, 10.768, 4.2], [0.576, 5.348, 1.718], [2.785, 7.639, 2.132], [2.831, 10.834, 3.435], [3.938, 1.888, 0.933], [7.903, 1.654, 1.916], [6.342, 10.954, 10.055], [3.422, 9.196, 10.374], [6.653, 8.645, 7.694], [4.563, 0.616, 6.448], [7.369, 3.459, 5.676], [4.539, 8.209, 5.205], [10.496, 1.65, 6.964], [9.823, 9.097, 7.129], [0.368, 2.142, 1.467], [1.729, 6.174, 5.066], [8.906, 8.032, 1.507], [9.972, 5.365, 6.951], [3.516, 5.346, 10.681], [8.355, 3.146, 9.884], [7.739, 4.948, 2.243], [2.033, 2.705, 4.276], [7.383, 6.869, 4.795], [1.711, 0.614, 9.199], [5.878, 9.841, 2.184], [6.239, 5.548, 7.763], [1.992, 9.416, 6.805], [9.525, 10.946, 9.796], [0.487, 7.766, 9.979], [0.749, 4.19, 9.217], [6.198, 7.526, 10.693], [7.499, 10.123, 4.86], [4.296, 4.934, 3.272]], "O": [[4.248, 7.305, 0.33], [10.071, 7.406, 8.404], [6.505, 1.486, 5.697], [8.525, 3.474, 0.99], [5.666, 1.181, 8.405], [3.815, 1.458, 4.6], [2.884, 4.458, 4.746], [3.672, 3.244, 10.338], [9.204, 9.25, 3.367], [10.857, 10.697, 8.131], [0.656, 3.793, 0.294], [1.924, 8.998, 8.898], [0.392, 3.705, 3.098], [6.841, 0.408, 3.264], [0.304, 0.684, 10.909], [7.151, 9.128, 0.737], [1.012, 10.087, 2.896], [3.305, 9.843, 5.177], [7.88, 10.166, 8.558], [7.893, 3.2, 3.613], [9.09, 0.147, 5.886], [5.814, 9.924, 6.285], [7.22, 7.028, 8.941], [8.064, 1.068, 10.838], [9.612, 4.661, 9.005], [10.318, 6.597, 0.488], [5.569, 3.813, 6.758], [5.336, 9.166, 9.452], [1.755, 6.021, 9.742], [9.993, 9.225, 0.027], [1.12, 4.992, 7.242], [0.289, 9.24, 5.603], [3.854, 9.542, 2.145], [7.646, 6.348, 0.615], [0.624, 1.446, 5.111], [5.78, 7.114, 6.421], [2.301, 1.693, 2.311], [2.76, 7.431, 6.467], [2.835, 5.387, 1.687], [1.762, 8.543, 0.562], [8.792, 6.567, 3.164], [8.169, 8.428, 6.079], [7.914, 5.43, 6.328], [3.211, 0.304, 10.593], [0.964, 6.934, 3.079], [5.649, 0.689, 0.935], [9.536, 3.307, 5.993], [6.274, 8.589, 3.879], [10.678, 6.479, 5.413], [6.634, 4.128, 9.413], [3.641, 6.91, 3.866], [8.894, 1.774, 8.396], [9.846, 1.308, 2.732], [6.253, 5.47, 3.639], [4.984, 3.099, 2.428], [4.279, 5.428, 8.703], [0.922, 2.334, 8.389], [2.828, 0.282, 7.469]], "Zn": [[8.908, 6.286, 9.89], [2.635, 6.137, 7.886], [9.86, 2.949, 4.087], [0.532, 10.01, 1.078], [5.614, 1.918, 3.859], [10.353, 7.761, 4.053], [7.497, 0.873, 7.356]]}}, "run_times": ["r²SCAN response to a field in our DFT code, 4 runs (99 atoms): 30 to 37 s each on one H100."]}